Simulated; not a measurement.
{"formula": "TiTa2Nb5", "space_group": "I4/mmm", "property": "Bader charges", "method": {"name": "r²SCAN, with Bader's analysis of the density", "program": "our DFT code", "known_error": "In our tests on over 100 crystals, our DFT code's and VASP's mean charges of an element differed by 0.01 e in the median, and by about 0.3 e at most, in perchlorates, where our DFT code's match a calculation with all the electrons."}, "notes": ["Sites are numbered by element in the order of the structure's list, and are given only where an element's atoms differ by 0.05 e or more.", "A Bader charge is not an oxidation state: in a salt it's usually smaller, and in an alloy it also counts how the atoms share the space.", "Our own script averages the atoms' charges, and gives any maximum of the density on a bond between two like atoms of a non-metal or metalloid to those atoms.", "Electrons between the atoms, as in an electride, count as an atom's unless the density has a maximum there.", "The values leave out spin–orbit coupling."], "caution": "The crystal's structure or ground state is in some doubt; see the notes after the results.", "values": {"mean_charges_e": {"Ti": 0.91, "Ta": -0.18, "Nb": -0.11}, "charges_of_unlike_sites_e": {"Nb1": -0.21, "Nb2": -0.09}, "mean_basin_volumes_Å3": {"Ti": 12.1, "Ta": 19.1, "Nb": 18.7}}, "structure": {"cell": {"a": 4.666, "c": 13.186}, "sites": [["Ti", "2a", 0, 0, 0], ["Ta", "4e", 0, 0, 0.2476], ["Nb", "2b", 0, 0, 0.5], ["Nb", "8g", 0, 0.5, 0.1254]], "relaxed_in": "r²SCAN", "starting_structure": "a calculated one from the Alexandria database"}, "ground_state": {"method": "r²SCAN", "program": "our DFT code", "energy_above_hull_meV_per_atom": 30, "magnetic_order": "ferromagnetic"}, "notes_on_the_results": {"notes": ["The remaining notes are on the crystal's structure and ground state.", "DFT often gives a metal weak moments that the real one lacks, so this one's may not be real."]}, "run_times": {"this_property": ["Our DFT code, r²SCAN single point with Bader charges (8 atoms, 800 k-points, spin-polarised): 1.9 min on 4 vCPUs (AMD EPYC)."]}}